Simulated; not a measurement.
{"material": "amorphous SiO₂/largely crystalline HfO₂ with an oxide layer of 75% Pb and 25% Th", "family": "dipole layers between amorphous silica and largely crystalline hafnia", "design": {"dopant": "Pb", "codopant": "Th", "share": 25}, "added_cations_1e14_per_cm2": {"Pb": 5.44, "Th": 1.81}, "method": "Learned potentials made this structure. NEP89 quenched the two films, and PET-MAD relaxed them, and then, with every mass set to 25 u, melted the middle of the stack at 5000 K, held it at 3200 K for 4.5 ps, cooled it to 1400 K in 9 ps and then to 100 K, and relaxed it. r²SCAN at 500 eV (PAW, Γ point, dipole correction) then relaxed it for up to 12 steps, towards 0.12 eV/Å. Atoms tagged 0 stayed where the potentials put them, and those tagged 2 moved as one body. The undoped stacks' and crystalline oxides' values were calculated beforehand in the DFT code, with the same PAW files. A threshold shift is the vacuum step of a blank, which is the same stack with a layer of HfO₂, less this stack's.", "check_against_measurements": "This method missed its check: for six elements, differences between mean shifts were 0.32 V off, where 0.25 was allowed and predicting no change gives 0.44. That supports a large change's direction, and not its size. The other quantities are unchecked. No measured shift was compared for Pb. No measured shift was compared for Th.", "limits": "There is no silicon channel, gate metal or fixed charge, and the layer was put at the interface by hand. The potentials have no explicit long-range electrostatics. PET-MAD's energies favour large dipoles more than r²SCAN's do, so it probably exaggerates differences between layers. The slab's free faces can set its gap. The melt's height is fixed by an assumed volume for each oxide, which the added thickness mostly repeats.", "note": "This is one small glass. Its step scatters from glass to glass by 0.6 to 1.2 V, depending on the layer, so only the mean of many is a prediction. A state's shares are as the DFT code divides it among the atoms, and another division would give other shares.", "zero_of_the_shifts": "The blank only adds HfO₂ to HfO₂, which should shift nothing, yet its vacuum step lies 0.26 ± 0.05 V from that of the stack with no layer, for an unknown cause. So the zero of these shifts is unsure by about that much, and those from the blank were mostly more negative than the measured ones.", "threshold_shift_of_all_cells_V": {"mean": -0.705, "standard_error": 0.078, "cells": 128, "mean_from_the_stack_with_no_layer": -0.44}, "r2SCAN": {"vacuum_step_hafnia_less_silica_eV": -0.411, "slab_gap_eV": 3.529, "highest_filled_state_shares": {"Si": 0.0, "O": 0.78, "Hf": 0.03, "Pb": 0.18, "Th": 0.01}, "lowest_empty_state_shares": {"Si": 0.01, "O": 0.37, "Hf": 0.04, "Pb": 0.58, "Th": 0.01}, "threshold_shift_V": -1.216, "largest_force_left_eV_per_angstrom": 0.112, "dopants": {"Pb": {"effective_coordination_number": 3.14, "oxygen_bond_angstrom": 2.283, "share_of_its_oxygens_on_Si": 0.29, "share_of_its_oxygens_on_Hf": 0.79}, "Th": {"effective_coordination_number": 6.5, "oxygen_bond_angstrom": 2.377, "share_of_its_oxygens_on_Si": 0.29, "share_of_its_oxygens_on_Hf": 0.71}}, "Si_O_Si_bridges": 45, "oxygens_on_one_Si": 6, "O_O_bonds": 0}, "structure_from_the_learned_potentials": {"cell_angstrom": [10.5, 10.5, 30.0], "elements": "Si Si O O Si O O Si O Si Si Si O O O O Si Si O O O O Si O O O O O Si O Si O O O O O Si O Si O Si O O O O O O O O O Si O Si Si Si Si O Si O O O O O Si Si O O O O O O Si O O O O O O Hf O O O O O Hf O O Hf O Hf O O Hf O O O Hf Hf O Hf Hf O O Hf O O O O Hf Hf O Hf Hf Hf O O O O Hf O O O O O O O Hf O Hf Hf O O Hf O O O O Hf Hf Hf O Hf O O O O O O Pb O O Pb Th O Th Pb Pb Pb O Pb O O", "tags": "100111101110010111010010101001011010100111000111111010001110000100111010112212212112222221111121121222211212222121211112221111112122212121211122111111111111111111", "positions_angstrom": [[7.18, 4.307, 12.518], [10.06, 7.42, 6.488], [2.42, 7.739, 7.627], [3.641, 8.219, 9.982], [0.651, 0.854, 15.094], [0.619, 3.43, 9.656], [6.084, 5.836, 10.085], [6.4, 3.985, 7.035], [5.723, 0.01, 10.994], [2.209, 1.39, 12.284], [9.144, 0.928, 11.873], [7.18, 6.887, 6.182], [9.618, 8.591, 7.54], [3.794, 1.178, 12.471], [2.889, 2.609, 8.551], [0.643, 9.197, 9.702], [0.532, 3.416, 11.27], [7.396, 4.888, 9.737], [6.654, 5.325, 6.092], [0.093, 4.908, 11.727], [2.307, 5.9, 5.831], [6.117, 7.909, 5.452], [4.884, 5.368, 11.124], [0.992, 3.598, 7.025], [4.102, 4.263, 10.222], [8.722, 7.001, 5.622], [9.863, 7.478, 11.522], [6.251, 1.048, 8.599], [8.091, 9.01, 7.905], [5.618, 4.81, 12.462], [3.432, 8.661, 8.477], [1.863, 0.624, 10.865], [1.416, 0.844, 13.605], [0.709, 1.144, 8.472], [7.422, 3.772, 10.958], [4.889, 4.062, 7.604], [9.371, 5.942, 11.444], [2.571, 5.163, 8.305], [4.986, 8.916, 6.077], [1.755, 8.274, 11.888], [1.505, 0.048, 9.374], [10.014, 10.016, 11.844], [0.806, 8.001, 5.584], [0.138, 6.085, 7.249], [6.625, 2.439, 6.454], [5.825, 0.084, 13.696], [8.102, 1.047, 10.641], [8.208, 5.639, 12.565], [9.998, 2.281, 11.781], [8.752, 5.753, 9.956], [3.325, 7.986, 11.532], [2.778, 10.134, 8.47], [0.324, 8.748, 11.229], [1.266, 2.675, 8.36], [3.678, 4.028, 8.671], [6.469, 0.862, 6.974], [3.84, 6.465, 11.734], [4.884, 10.493, 12.408], [7.403, 3.375, 13.782], [7.447, 4.266, 8.234], [7.717, 10.283, 6.918], [4.834, 8.659, 7.683], [3.55, 8.438, 5.39], [6.888, 0.286, 9.902], [1.484, 5.181, 7.08], [7.299, 7.582, 7.668], [1.912, 2.972, 12.011], [7.645, 9.422, 9.404], [8.394, 0.748, 13.277], [5.354, 0.035, 6.049], [4.173, 9.009, 12.45], [2.321, 7.546, 6.012], [7.983, 9.522, 18.985], [7.562, 9.844, 15.468], [3.742, 4.384, 24.559], [6.188, 7.878, 24.607], [6.945, 8.069, 17.221], [6.507, 6.126, 22.795], [7.624, 0.879, 23.074], [2.659, 4.43, 20.967], [3.786, 6.123, 22.598], [0.243, 6.109, 18.984], [2.658, 7.848, 20.849], [9.041, 9.626, 22.598], [7.625, 4.378, 23.081], [8.995, 7.879, 24.555], [3.741, 0.879, 24.55], [2.376, 7.876, 23.076], [6.182, 0.874, 24.599], [1.372, 4.404, 19.273], [5.174, 1.108, 20.13], [9.332, 7.457, 16.104], [9.343, 9.64, 20.51], [10.406, 9.898, 15.398], [8.989, 0.881, 24.551], [2.671, 9.563, 18.909], [8.815, 9.268, 17.004], [10.289, 6.126, 24.184], [7.582, 2.667, 19.096], [2.376, 4.378, 23.081], [5.041, 9.624, 24.178], [6.506, 2.629, 22.792], [1.261, 9.627, 22.796], [6.803, 4.601, 19.034], [10.485, 9.328, 18.472], [6.186, 4.374, 24.61], [2.647, 2.715, 18.981], [9.035, 2.632, 22.598], [5.038, 6.125, 24.186], [2.372, 0.878, 23.079], [3.786, 2.634, 22.6], [9.376, 6.147, 20.528], [7.627, 7.876, 23.08], [3.886, 2.582, 20.536], [1.257, 6.126, 22.789], [7.904, 0.824, 20.904], [1.832, 7.621, 17.011], [7.926, 7.893, 20.975], [9.165, 2.646, 20.432], [8.993, 4.384, 24.556], [3.789, 9.624, 22.594], [1.256, 2.627, 22.789], [2.719, 0.825, 20.953], [5.46, 6.227, 18.863], [1.588, 4.481, 17.122], [10.375, 0.904, 20.358], [1.404, 7.836, 19.086], [10.477, 7.958, 20.671], [10.288, 9.626, 24.185], [4.11, 6.109, 20.485], [0.938, 7.874, 24.606], [0.932, 0.878, 24.608], [5.038, 2.627, 24.185], [10.407, 2.948, 18.626], [0.936, 4.374, 24.606], [7.903, 4.445, 20.903], [3.745, 7.877, 24.549], [3.997, 9.65, 20.421], [10.287, 2.627, 24.183], [6.638, 7.849, 19.326], [5.131, 4.177, 20.221], [6.817, 0.792, 18.9], [6.512, 9.625, 22.787], [9.035, 6.129, 22.598], [8.033, 6.233, 19.024], [7.096, 4.426, 17.055], [1.688, 1.059, 16.314], [10.022, 2.041, 15.162], [7.574, 9.14, 13.424], [10.419, 4.306, 20.751], [2.792, 6.07, 18.964], [5.164, 9.568, 16.524], [7.62, 1.661, 15.367], [5.975, 1.094, 17.057], [1.31, 0.899, 18.519], [10.052, 3.972, 16.564], [7.314, 6.283, 15.832], [0.747, 7.804, 15.094], [8.607, 0.821, 17.3], [3.218, 5.884, 16.784], [5.429, 9.515, 18.854], [5.165, 7.885, 20.772]]}, "structure_after_r2SCAN": {"cell_angstrom": [10.5, 10.5, 30.0], "elements": "Si Si O O Si O O Si O Si Si Si O O O O Si Si O O O O Si O O O O O Si O Si O O O O O Si O Si O Si O O O O O O O O O Si O Si Si Si Si O Si O O O O O Si Si O O O O O O Si O O O O O O Hf O O O O O Hf O O Hf O Hf O O Hf O O O Hf Hf O Hf Hf O O Hf O O O O Hf Hf O Hf Hf Hf O O O O Hf O O O O O O O Hf O Hf Hf O O Hf O O O O Hf Hf Hf O Hf O O O O O O Pb O O Pb Th O Th Pb Pb Pb O Pb O O", "tags": "100111101110010111010010101001011010100111000111111010001110000100111010112212212112222221111121121222211212222121211112221111112122212121211122111111111111111111", "positions_angstrom": [[7.232, 4.3, 12.494], [10.06, 7.42, 6.488], [2.42, 7.739, 7.627], [3.678, 8.171, 9.951], [1.003, 0.743, 14.933], [0.629, 3.453, 9.639], [6.122, 5.84, 10.082], [6.4, 3.985, 7.035], [5.88, -0.0, 11.028], [2.388, 1.448, 12.155], [9.208, 0.971, 11.809], [7.18, 6.887, 6.182], [9.618, 8.591, 7.54], [3.981, 1.279, 12.316], [2.889, 2.609, 8.551], [0.662, 9.204, 9.672], [0.589, 3.451, 11.255], [7.428, 4.888, 9.733], [6.654, 5.325, 6.092], [0.156, 4.951, 11.704], [2.307, 5.9, 5.831], [6.117, 7.909, 5.452], [4.926, 5.37, 11.123], [0.992, 3.598, 7.025], [4.12, 4.286, 10.21], [8.722, 7.001, 5.622], [9.874, 7.505, 11.475], [6.251, 1.048, 8.599], [8.091, 9.01, 7.905], [5.661, 4.791, 12.449], [3.432, 8.661, 8.477], [1.957, 0.669, 10.785], [1.654, 0.789, 13.422], [0.709, 1.144, 8.472], [7.454, 3.762, 10.932], [4.889, 4.062, 7.604], [9.411, 5.96, 11.401], [2.571, 5.163, 8.305], [4.986, 8.916, 6.077], [1.78, 8.245, 11.82], [1.512, 0.056, 9.356], [10.088, 10.058, 11.805], [0.806, 8.001, 5.584], [0.138, 6.085, 7.249], [6.625, 2.439, 6.454], [5.861, -0.012, 13.719], [8.237, 1.089, 10.51], [8.24, 5.655, 12.502], [10.068, 2.324, 11.788], [8.798, 5.74, 9.916], [3.36, 7.994, 11.506], [2.778, 10.134, 8.47], [0.353, 8.763, 11.202], [1.266, 2.675, 8.36], [3.678, 4.028, 8.671], [6.469, 0.862, 6.974], [3.907, 6.486, 11.754], [4.975, 10.505, 12.4], [7.525, 3.398, 13.749], [7.447, 4.266, 8.234], [7.717, 10.283, 6.918], [4.834, 8.659, 7.683], [3.55, 8.438, 5.39], [6.968, 0.312, 9.886], [1.484, 5.181, 7.08], [7.299, 7.582, 7.668], [2.004, 3.021, 11.939], [7.673, 9.42, 9.398], [8.388, 0.794, 13.16], [5.354, 0.035, 6.049], [4.152, 9.082, 12.379], [2.321, 7.546, 6.012], [8.784, 9.156, 18.688], [7.968, 9.734, 15.307], [4.594, 4.076, 24.227], [7.039, 7.57, 24.275], [7.642, 7.779, 16.911], [7.358, 5.818, 22.463], [8.475, 0.57, 22.743], [3.491, 4.139, 20.633], [4.638, 5.815, 22.266], [1.053, 5.806, 18.63], [3.48, 7.552, 20.516], [9.892, 9.318, 22.266], [8.476, 4.069, 22.749], [9.846, 7.57, 24.224], [4.592, 0.571, 24.218], [3.227, 7.567, 22.744], [7.034, 0.565, 24.268], [2.224, 4.121, 18.944], [5.982, 0.772, 19.956], [10.031, 7.252, 15.805], [10.178, 9.32, 20.167], [10.84, 9.753, 15.166], [9.84, 0.572, 24.219], [3.522, 9.263, 18.554], [9.398, 9.059, 16.655], [11.14, 5.818, 23.852], [8.368, 2.354, 18.915], [3.227, 4.069, 22.749], [5.892, 9.316, 23.846], [7.357, 2.32, 22.46], [2.112, 9.318, 22.465], [7.604, 4.247, 18.752], [11.29, 9.092, 18.177], [7.038, 4.065, 24.278], [3.482, 2.428, 18.658], [9.886, 2.323, 22.266], [5.889, 5.816, 23.854], [3.224, 0.57, 22.747], [4.637, 2.326, 22.268], [10.187, 5.842, 20.178], [8.479, 7.568, 22.748], [4.714, 2.273, 20.221], [2.108, 5.817, 22.457], [8.73, 0.47, 20.587], [2.591, 7.348, 16.683], [8.76, 7.541, 20.632], [10.018, 2.364, 20.119], [9.844, 4.076, 24.224], [4.64, 9.316, 22.262], [2.107, 2.318, 22.457], [3.512, 0.521, 20.614], [6.27, 5.878, 18.522], [2.456, 4.183, 16.795], [11.184, 0.622, 20.046], [2.208, 7.555, 18.747], [11.307, 7.643, 20.336], [11.139, 9.317, 23.854], [4.918, 5.803, 20.146], [1.789, 7.566, 24.274], [1.783, 0.57, 24.276], [5.889, 2.318, 23.853], [11.214, 2.681, 18.301], [1.787, 4.066, 24.274], [8.74, 4.184, 20.578], [4.596, 7.569, 24.217], [4.81, 9.34, 20.118], [11.138, 2.319, 23.851], [7.442, 7.508, 19.002], [5.96, 3.863, 19.937], [7.625, 0.461, 18.711], [7.363, 9.317, 22.455], [9.886, 5.82, 22.266], [8.845, 5.874, 18.623], [7.864, 3.848, 16.754], [2.14, 0.911, 16.052], [10.38, 1.93, 15.052], [7.656, 9.159, 13.264], [11.263, 4.022, 20.429], [3.604, 5.796, 18.615], [5.731, 9.421, 16.345], [8.006, 1.729, 15.419], [6.496, 0.962, 16.992], [2.128, 0.611, 18.265], [10.847, 3.904, 16.341], [8.093, 5.967, 15.636], [1.434, 7.682, 14.839], [9.124, 0.57, 17.134], [4.02, 5.631, 16.393], [6.266, 9.225, 18.612], [5.986, 7.55, 20.449]]}, "run_times": ["melt and quench of 2 cells with the learned potential PET-MAD, 64 runs (162 atoms): 2,107 to 6,017 s each on 4 vCPUs (AMD EPYC, Intel Xeon).", "r²SCAN relaxation, 128 runs (162 atoms): 150 to 1,161 s each on 16 vCPUs (AMD EPYC, Intel Xeon).", "HSE06 single point, 4 runs (162 atoms): 513 to 1,019 s each on 16 vCPUs (AMD EPYC, Intel Xeon)."]}